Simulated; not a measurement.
{"material": "amorphous SiO₂/largely crystalline HfO₂ with an oxide layer of 50% Ce and 50% Ge", "family": "dipole layers between amorphous silica and largely crystalline hafnia", "design": {"dopant": "Ge", "codopant": "Ce", "share": 50}, "added_cations_1e14_per_cm2": {"Ce": 3.63, "Ge": 3.63}, "method": "Learned potentials made this structure. NEP89 quenched the two films, and PET-MAD relaxed them, and then, with every mass set to 25 u, melted the middle of the stack at 5000 K, held it at 3200 K for 4.5 ps, cooled it to 1400 K in 9 ps and then to 100 K, and relaxed it. r²SCAN at 500 eV (PAW, Γ point, dipole correction) then relaxed it for up to 12 steps, towards 0.12 eV/Å. Atoms tagged 0 stayed where the potentials put them, and those tagged 2 moved as one body. The undoped stacks' and crystalline oxides' values were calculated beforehand in the DFT code, with the same PAW files. A threshold shift is the vacuum step of a blank, which is the same stack with a layer of HfO₂, less this stack's.", "check_against_measurements": "This method missed its check: for six elements, differences between mean shifts were 0.32 V off, where 0.25 was allowed and predicting no change gives 0.44. That supports a large change's direction, and not its size. The other quantities are unchecked. No measured shift was compared for Ce. No measured shift was compared for Ge.", "limits": "There is no silicon channel, gate metal or fixed charge, and the layer was put at the interface by hand. The potentials have no explicit long-range electrostatics. PET-MAD's energies favour large dipoles more than r²SCAN's do, so it probably exaggerates differences between layers. The slab's free faces can set its gap. The melt's height is fixed by an assumed volume for each oxide, which the added thickness mostly repeats.", "note": "This is one small glass. Its step scatters from glass to glass by 0.6 to 1.2 V, depending on the layer, so only the mean of many is a prediction. A state's shares are as the DFT code divides it among the atoms, and another division would give other shares.", "zero_of_the_shifts": "The blank only adds HfO₂ to HfO₂, which should shift nothing, yet its vacuum step lies 0.26 ± 0.05 V from that of the stack with no layer, for an unknown cause. So the zero of these shifts is unsure by about that much, and those from the blank were mostly more negative than the measured ones.", "threshold_shift_of_all_cells_V": {"mean": -0.392, "standard_error": 0.061, "cells": 122, "mean_from_the_stack_with_no_layer": -0.126}, "r2SCAN": {"vacuum_step_hafnia_less_silica_eV": -1.011, "slab_gap_eV": 1.521, "highest_filled_state_shares": {"O": 0.95, "Si": 0.0, "Hf": 0.05, "Ce": 0.0, "Ge": 0.0}, "lowest_empty_state_shares": {"O": 0.05, "Si": 0.0, "Hf": 0.0, "Ce": 0.95, "Ge": 0.0}, "threshold_shift_V": -0.417, "largest_force_left_eV_per_angstrom": 0.054, "dopants": {"Ce": {"effective_coordination_number": 4.98, "oxygen_bond_angstrom": 2.23, "share_of_its_oxygens_on_Si": 0.26, "share_of_its_oxygens_on_Hf": 0.58}, "Ge": {"effective_coordination_number": 4.36, "oxygen_bond_angstrom": 1.785, "share_of_its_oxygens_on_Si": 0.27, "share_of_its_oxygens_on_Hf": 0.33}}, "Si_O_Si_bridges": 44, "oxygens_on_one_Si": 8, "O_O_bonds": 0}, "structure_from_the_learned_potentials": {"cell_angstrom": [10.5, 10.5, 29.0], "elements": "O Si Si Si O O O Si O O O Si Si O Si O Si Si Si O Si O O Si O O O Si Si O O O O O Si O O Si O O Si O O O O Si O O Si O O O O Si O Si O O O Si Si O O Si O O O O O O O O O O O O O O O Hf O O O Hf O O O Hf O O Hf O Hf O O O O Hf O O O Hf O O Hf O O Hf Hf Hf O O O Hf O Hf O O O O O Hf Hf Hf Hf O O O Hf Hf O O Hf O O O Hf Hf Hf O Hf O O O O O O O Ce Ge O O O Ce O Ce O O Ge O Ge O O Ge O O Ce O", "tags": "001111000001101110010001101001100011101001111100110101001111100011011110122121111112121212212111211222211221211221212212121221111222122211212221111111111111111111111111", "positions_angstrom": [[3.377, 3.662, 5.755], [4.443, 4.417, 6.739], [7.137, 6.54, 8.904], [4.92, 0.695, 12.544], [7.637, 6.886, 12.096], [1.398, 6.725, 12.254], [4.053, 10.207, 8.204], [3.452, 9.07, 7.201], [10.32, 10.194, 5.569], [0.429, 7.787, 6.852], [9.6, 4.135, 7.066], [2.186, 10.413, 12.596], [4.872, 0.427, 9.47], [0.727, 4.237, 5.111], [10.245, 8.622, 16.35], [4.198, 1.874, 9.542], [0.889, 7.927, 11.308], [1.226, 7.245, 8.2], [0.24, 4.218, 8.185], [8.43, 5.364, 16.268], [5.361, 7.169, 6.683], [0.87, 9.965, 8.023], [9.397, 2.346, 5.078], [8.329, 8.107, 11.14], [0.685, 1.245, 9.882], [4.699, 8.564, 6.297], [8.24, 1.844, 10.637], [9.644, 3.925, 5.48], [10.428, 0.563, 8.699], [3.659, 10.436, 13.265], [9.074, 10.346, 9.198], [4.219, 6.012, 6.616], [7.773, 5.666, 7.711], [6.551, 6.678, 5.691], [1.258, 2.278, 10.965], [5.22, 8.436, 16.579], [9.88, 3.772, 9.491], [0.819, 9.331, 6.523], [10.006, 4.943, 14.29], [2.749, 7.837, 8.039], [1.814, 3.294, 5.958], [8.217, 7.516, 9.625], [1.888, 4.928, 16.203], [2.149, 1.405, 11.949], [5.968, 4.828, 12.656], [4.594, 3.898, 12.433], [6.019, 4.172, 6.346], [0.948, 5.666, 8.296], [7.821, 0.342, 10.084], [6.482, 0.457, 9.162], [9.992, 1.498, 7.445], [9.817, 8.211, 11.757], [1.41, 1.772, 5.547], [3.691, 3.387, 9.688], [2.364, 9.515, 6.073], [7.235, 5.285, 6.201], [1.824, 9.251, 11.536], [2.114, 3.369, 10.142], [0.792, 7.704, 9.705], [9.168, 3.189, 10.845], [7.059, 5.386, 11.599], [4.112, 3.984, 8.264], [5.928, 7.349, 8.211], [10.37, 1.303, 5.864], [6.553, 5.593, 10.08], [10.474, 2.869, 11.763], [1.483, 3.366, 7.556], [7.661, 9.601, 11.167], [4.882, 10.453, 11.05], [8.301, 4.34, 11.568], [4.315, 4.283, 10.866], [8.346, 4.826, 5.085], [1.051, 10.304, 13.728], [3.42, 5.33, 22.105], [10.419, 0.08, 22.102], [10.282, 1.231, 18.306], [6.919, 7.858, 21.914], [6.94, 1.463, 18.424], [10.451, 6.242, 18.358], [3.45, 8.106, 19.8], [5.188, 6.731, 20.231], [1.632, 9.183, 19.992], [0.375, 8.686, 17.847], [10.42, 3.856, 23.49], [3.494, 9.515, 18.249], [8.668, 2.563, 23.862], [8.655, 1.435, 20.272], [1.67, 1.193, 22.384], [1.527, 3.964, 19.549], [5.169, 7.815, 23.87], [3.42, 3.855, 23.487], [3.409, 6.724, 18.296], [5.171, 1.192, 22.384], [2.224, 1.112, 16.114], [1.716, 6.666, 20.24], [3.536, 1.614, 18.279], [3.418, 2.604, 21.901], [8.54, 0.284, 18.614], [5.13, 1.47, 20.227], [1.674, 5.003, 23.921], [3.42, 0.077, 22.099], [8.67, 6.448, 22.402], [1.669, 2.562, 23.855], [8.681, 3.982, 20.015], [1.845, 5.443, 18.179], [8.67, 10.259, 23.918], [10.42, 5.332, 22.109], [6.958, 8.068, 19.785], [10.419, 9.112, 23.497], [9.346, 3.531, 15.776], [1.66, 1.537, 20.221], [5.17, 2.562, 23.856], [10.412, 2.608, 21.903], [8.557, 5.352, 18.436], [5.17, 5.002, 23.92], [0.018, 7.81, 19.761], [10.411, 7.859, 21.915], [8.667, 7.816, 23.876], [0.171, 2.369, 14.856], [6.918, 2.606, 21.902], [6.823, 4.192, 18.258], [8.669, 1.196, 22.387], [6.849, 2.914, 19.836], [5.172, 6.444, 22.398], [6.921, 3.855, 23.49], [8.815, 9.189, 19.778], [3.589, 4.137, 18.114], [3.625, 7.062, 14.539], [5.17, 0.254, 18.48], [3.42, 9.111, 23.494], [6.922, 5.331, 22.106], [1.671, 10.258, 23.915], [10.342, 2.789, 19.692], [5.169, 10.258, 23.916], [1.667, 7.816, 23.868], [8.672, 5.004, 23.922], [5.217, 5.47, 18.51], [3.391, 2.894, 19.817], [6.92, 9.11, 23.496], [9.807, 3.687, 17.752], [1.67, 6.445, 22.398], [6.921, 0.078, 22.102], [3.418, 7.856, 21.913], [8.675, 6.69, 20.22], [5.224, 0.936, 16.481], [7.804, 2.414, 15.455], [7.506, 10.344, 15.656], [6.176, 0.529, 13.546], [8.786, 6.567, 14.572], [0.826, 0.821, 15.113], [0.296, 7.568, 15.26], [6.691, 7.454, 14.915], [6.959, 9.451, 18.073], [3.784, 2.89, 16.124], [5.113, 4.032, 20.091], [1.913, 5.822, 14.186], [3.403, 4.277, 13.467], [5.086, 5.487, 16.409], [5.02, 6.99, 15.556], [4.806, 2.295, 12.312], [6.941, 8.83, 16.289], [8.665, 8.154, 16.436], [10.31, 10.215, 16.035], [6.457, 1.269, 15.185], [5.279, 2.776, 14.881], [6.932, 6.731, 18.298], [1.732, 0.138, 18.321], [5.264, 9.241, 19.955]]}, "structure_after_r2SCAN": {"cell_angstrom": [10.5, 10.5, 29.0], "elements": "O Si Si Si O O O Si O O O Si Si O Si O Si Si Si O Si O O Si O O O Si Si O O O O O Si O O Si O O Si O O O O Si O O Si O O O O Si O Si O O O Si Si O O Si O O O O O O O O O O O O O O O Hf O O O Hf O O O Hf O O Hf O Hf O O O O Hf O O O Hf O O Hf O O Hf Hf Hf O O O Hf O Hf O O O O O Hf Hf Hf Hf O O O Hf Hf O O Hf O O O Hf Hf Hf O Hf O O O O O O O Ce Ge O O O Ce O Ce O O Ge O Ge O O Ge O O Ce O", "tags": "001111000001101110010001101001100011101001111100110101001111100011011110122121111112121212212111211222211221211221212212121221111222122211212221111111111111111111111111", "positions_angstrom": [[3.377, 3.662, 5.755], [4.443, 4.417, 6.739], [7.143, 6.545, 8.895], [4.996, 0.638, 12.467], [7.687, 6.883, 12.052], [1.383, 6.71, 12.209], [4.053, 10.207, 8.204], [3.452, 9.07, 7.201], [10.32, 10.194, 5.569], [0.429, 7.787, 6.852], [9.6, 4.135, 7.066], [2.265, 10.383, 12.527], [4.887, 0.431, 9.435], [0.727, 4.237, 5.111], [10.372, 8.582, 16.21], [4.2, 1.869, 9.527], [0.91, 7.934, 11.279], [1.226, 7.245, 8.2], [0.24, 4.218, 8.185], [8.609, 5.282, 16.108], [5.361, 7.169, 6.683], [0.87, 9.965, 8.023], [9.397, 2.346, 5.078], [8.352, 8.123, 11.108], [0.699, 1.242, 9.873], [4.699, 8.564, 6.297], [8.253, 1.849, 10.649], [9.644, 3.925, 5.48], [10.428, 0.563, 8.699], [3.73, 10.417, 13.216], [9.078, 10.351, 9.201], [4.219, 6.012, 6.616], [7.773, 5.666, 7.711], [6.551, 6.678, 5.691], [1.284, 2.264, 10.956], [5.394, 8.307, 16.431], [9.888, 3.761, 9.488], [0.819, 9.331, 6.523], [10.201, 4.89, 14.17], [2.749, 7.837, 8.039], [1.814, 3.294, 5.958], [8.227, 7.53, 9.596], [2.064, 4.877, 16.086], [2.206, 1.386, 11.908], [6.03, 4.802, 12.634], [4.685, 3.832, 12.417], [6.019, 4.172, 6.346], [0.948, 5.666, 8.296], [7.828, 0.356, 10.079], [6.5, 0.496, 9.146], [9.992, 1.498, 7.445], [9.84, 8.255, 11.726], [1.41, 1.772, 5.547], [3.704, 3.382, 9.687], [2.364, 9.515, 6.073], [7.235, 5.285, 6.201], [1.903, 9.221, 11.468], [2.129, 3.374, 10.147], [0.769, 7.713, 9.685], [9.196, 3.181, 10.848], [7.099, 5.386, 11.574], [4.112, 3.984, 8.264], [5.928, 7.349, 8.211], [10.37, 1.303, 5.864], [6.574, 5.584, 10.067], [10.502, 2.849, 11.76], [1.483, 3.366, 7.556], [7.659, 9.6, 11.145], [4.888, 10.399, 10.986], [8.357, 4.358, 11.569], [4.345, 4.257, 10.873], [8.346, 4.826, 5.085], [1.122, 10.248, 13.643], [3.658, 5.21, 21.935], [10.657, -0.041, 21.932], [10.521, 1.145, 18.151], [7.157, 7.737, 21.745], [7.205, 1.34, 18.252], [10.674, 6.18, 18.171], [3.691, 8.002, 19.638], [5.42, 6.617, 20.06], [1.858, 9.045, 19.825], [0.46, 8.689, 17.719], [10.658, 3.736, 23.321], [3.736, 9.418, 18.117], [8.906, 2.442, 23.692], [8.895, 1.317, 20.102], [1.907, 1.072, 22.215], [1.753, 3.845, 19.406], [5.407, 7.694, 23.7], [3.658, 3.734, 23.318], [3.637, 6.624, 18.138], [5.409, 1.071, 22.215], [2.39, 0.955, 16.005], [1.936, 6.537, 20.058], [3.775, 1.523, 18.104], [3.656, 2.483, 21.731], [8.803, 0.155, 18.452], [5.371, 1.36, 20.054], [1.911, 4.882, 23.752], [3.657, -0.044, 21.929], [8.908, 6.328, 22.232], [1.907, 2.442, 23.685], [8.917, 3.878, 19.858], [2.066, 5.353, 18.078], [8.908, 10.138, 23.749], [10.658, 5.212, 21.939], [7.18, 7.959, 19.626], [10.657, 8.991, 23.327], [9.526, 3.462, 15.64], [1.906, 1.415, 20.057], [5.408, 2.441, 23.687], [10.65, 2.487, 21.734], [8.785, 5.258, 18.294], [5.408, 4.881, 23.75], [0.232, 7.711, 19.604], [10.649, 7.738, 21.746], [8.905, 7.695, 23.707], [0.445, 2.362, 14.782], [7.156, 2.485, 21.732], [7.065, 4.082, 18.094], [8.907, 1.075, 22.217], [7.093, 2.794, 19.665], [5.41, 6.323, 22.228], [7.159, 3.734, 23.32], [9.023, 9.08, 19.65], [3.795, 4.037, 17.949], [3.812, 6.964, 14.384], [5.403, 0.159, 18.32], [3.658, 8.99, 23.324], [7.16, 5.21, 21.937], [1.909, 10.137, 23.746], [10.567, 2.682, 19.541], [5.406, 10.137, 23.746], [1.905, 7.695, 23.699], [8.909, 4.883, 23.753], [5.451, 5.356, 18.345], [3.626, 2.783, 19.653], [7.158, 8.989, 23.326], [10.026, 3.6, 17.592], [1.908, 6.324, 22.229], [7.158, -0.043, 21.932], [3.655, 7.735, 21.743], [8.904, 6.573, 20.048], [5.423, 0.862, 16.321], [8.042, 2.284, 15.257], [7.646, 10.209, 15.424], [6.297, 0.457, 13.39], [8.96, 6.506, 14.435], [0.952, 0.758, 15.039], [0.483, 7.532, 15.144], [6.87, 7.334, 14.759], [7.185, 9.346, 17.897], [3.958, 2.789, 15.972], [5.347, 3.917, 19.909], [2.048, 5.778, 14.108], [3.515, 4.152, 13.488], [5.28, 5.365, 16.246], [5.206, 6.869, 15.399], [4.902, 2.24, 12.233], [7.103, 8.73, 16.132], [8.821, 8.043, 16.269], [10.342, 10.177, 15.883], [6.65, 1.178, 15.02], [5.503, 2.711, 14.76], [7.154, 6.626, 18.132], [1.971, 0.045, 18.189], [5.509, 9.139, 19.8]]}, "run_times": ["melt and quench of 2 cells with the learned potential PET-MAD, 64 runs (168 atoms): 2,917 to 5,629 s each on 4 vCPUs (AMD EPYC, Intel Xeon).", "r²SCAN relaxation, 128 runs (168 atoms): 474 to 12,619 s each on 16 vCPUs (AMD EPYC, Intel Xeon).", "HSE06 single point, 4 runs (168 atoms): 518 to 1,249 s each on 16 vCPUs (AMD EPYC, Intel Xeon)."]}